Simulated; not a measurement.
{"formula": "AgMnS2", "space_group": "P6_3/mmc", "property": "plasma frequency and Fermi velocity", "method": {"name": "r²SCAN", "program": "The DFT code and BoltzTraP2 26.3.1", "known_error": "In our tests on 28 metals, its plasma frequencies missed the measured ones by 13% in the median and were mostly too high, most of all in the magnets Fe and FeSn, at 1.7 and 2.6 times the measured."}, "notes": ["BoltzTraP2 interpolated the bands from 3231 irreducible k-points. The sums over the Fermi surface are at 300 K, without spin–orbit coupling. The plasma frequency is Drude's, unscreened. All electrons are taken to have one mean free path λ, which isn't calculated. Correlations that make electrons heavier are left out.", "These are the figures of the magnetic order that is given, and can change much with that order.", "The remaining notes are on the crystal's structure and ground state.", "Without a U, r²SCAN can turn an insulating sulfide or selenide with moments into a metal, as r²SCAN did GaV₄S₈ in our tests, though most such metals had no gap in HSE06 either.", "r²SCAN can give a metal moments that are too large, or that the real one lacks, and can choose the wrong order."], "caution": "Some of these results are doubtful; see the notes after them.", "structure": {"cell": {"a": 3.55, "c": 14.707}, "sites": [["Ag", "2c", "1/3", "2/3", 0.25], ["Mn", "2a", 0, 0, 0], ["S", "4f", "1/3", "2/3", 0.0895]], "relaxed_in": "r²SCAN", "starting_structure": "a calculated one from the Alexandria database"}, "values": {"plasma_frequency_eV": 2.07, "rms_fermi_velocity_1e5_m_per_s": 2.51, "resistivity_times_mean_free_path_1e-16_ohm_m2": 35.9, "lowest_plasma_frequency_eV": 0.1, "highest_plasma_frequency_eV": 2.53, "resistivity_times_mean_free_path_along_best_axis_1e-16_ohm_m2": 23.9, "resistivity_times_mean_free_path_along_worst_axis_1e-16_ohm_m2": null}, "ground_state": {"method": "r²SCAN", "program": "dft", "energy_above_hull_meV_per_atom": 32, "magnetic_order": "antiferromagnetic", "kind_of_order_is_decided_in_this_method": false}, "notes_on_the_results": {"notes": ["The plasma frequency is 2.53 eV in the ab plane and 0.10 along c, with a root mean square of 2.07. On their own k-mesh, these sums have 0.52 states per eV and atom at the Fermi level.", "The resistivity times λ is 23.9 × 10⁻¹⁶ Ω m² in the ab plane and 11000 along c, with a harmonic mean of 35.9. A product of over 999 isn't given as a value, since it is only rough, and the k-mesh's noise can make it far too low.", "A plasma frequency under 0.2 eV may be mostly the k-mesh's noise.", "The remaining notes are on the crystal's structure and ground state.", "The magnetic order is undecided, since the lowest states are too close to rank with confidence.", "The Mn ions lie on a symmetry axis and, by a rough count from the net moment, may have their d level partly filled, and no run started from a Jahn–Teller distortion that alternates from ion to ion. So r²SCAN could have missed a gap that needs such a distortion, or an order of the orbitals or charges."]}, "run_times": {"this_property": ["r²SCAN single point with band energies, 13 runs (8 atoms, 784 k-points, spin-polarised): from 13 s (bands at 77 k-points) to 26 s (bands at 807 k-points) on 16 vCPUs (AMD EPYC), summing to 4.4 min.", "BoltzTraP2, band interpolation and Boltzmann transport, 4 runs (8 atoms, 4 bands): from 3 s (448 irreducible k-points) to 7 s (1,121 irreducible k-points) on 4 vCPUs (AMD EPYC), summing to 19 s.", "BoltzTraP2, band interpolation and Boltzmann transport (8 atoms, 4 bands, 3,231 irreducible k-points): 36 s on 32 vCPUs (Intel Xeon).", "Together these used 91 vCPU-minutes."]}}